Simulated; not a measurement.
{"formula": "CrFe4Pt", "space_group": "F-43m", "property": "orbital make-up of the electronic states", "method": {"name": "r²SCAN, with Löwdin's projections of the states", "program": "our DFT code", "known_error": "In our tests on 61 crystals, our DFT code and VASP agreed within 0.05 eV on a centre and 1 point on a share nine times in ten, but another choice of orbitals often changes a share by 10 to 60% of itself, and typically moves a centre by 0.1 eV, or by 0.3 for an early metal's d and 0.7 for a metal's p."}, "notes": ["Our DFT code projects the states on free atoms' orbitals, made orthogonal by Löwdin's method, and our own script averages over energy, so counts and shares are approximate.", "A shell's centre is the mean energy of the middle 80% of its filled states, over all its element's atoms, and its marks are the means around their 10% and 90% points. Its count includes its share of the bonds, so a formally empty shell has one too.", "Energies are from the Fermi level, and states are counted down to −12 eV, or −17 for Cr 3d. A shell may have gaps between its marks, so its centre is a mean and needn't be a level. Weight in a distant band can pull a mark far out, and the centre too.", "Densities of states are of both spins, and are converged to about 5%, except beside narrow peaks and in dips. Those at the Fermi level are averaged over about 0.1 eV, so beside a steep edge they take in its tail.", "The rest of the states lies in shells that aren't named, such as most elements' outer s, or in no orbital, as between the atoms. Most metals' empty p shells aren't projected on, so their neighbours' counts and shares take in part of that weight.", "These states are calculated without spin–orbit coupling, which would split Pt 5d.", "The remaining notes are on the crystal's structure and ground state.", "r²SCAN puts the magnetic metals Cr, Fe and Co too low in energy beside many of their compounds, so one that has been made can seem unstable, most of all where that element is among its competing phases.", "r²SCAN can give a metal moments that are too large, or that the real one lacks, and can choose the wrong order."], "structure": {"cell": {"a": 6.759}, "sites": [["Cr", "4a", 0, 0, 0], ["Fe", "16e", 0.625, 0.625, 0.625], ["Pt", "4c", 0.25, 0.25, 0.25]], "relaxed_in": "r²SCAN", "starting_structure": "a calculated one from the Alexandria database"}, "values": {"filled_shells": {"Cr 3d": {"electrons_per_atom": 4.9, "centre_eV": -2.41, "lower_mark_eV": -4.7, "upper_mark_eV": -0.8}, "Fe 3d": {"electrons_per_atom": 6.7, "centre_eV": -2.75, "lower_mark_eV": -5.0, "upper_mark_eV": -0.9}, "Pt 5d": {"electrons_per_atom": 9.0, "centre_eV": -3.75, "lower_mark_eV": -5.3, "upper_mark_eV": -1.5}}, "states_at_the_fermi_level_per_eV_per_atom": 0.51, "mean_states_per_eV_per_atom_in_ranges_from_the_fermi_level": {"−1.5 to 0 eV": 1.01, "−0.3 to 0 eV": 0.52, "0 to 0.3 eV": 0.48, "0 to 1.5 eV": 0.69}, "shares_at_the_fermi_level_percent": {"Fe 3d": 63, "Cr 3d": 14, "Pt 5d": 7, "the rest": 16}, "states_at_the_fermi_level_per_eV_per_atom_of_its_element": {"Cr 3d": 0.42, "Fe 3d": 0.48, "Pt 5d": 0.23}}, "ground_state": {"method": "r²SCAN", "program": "our DFT code", "energy_above_hull_meV_per_atom": 93, "magnetic_order": "ferrimagnetic"}, "notes_on_the_results": {"notes": ["Within 1.5 eV of the Fermi level the density of states, per eV and atom and averaged over about 0.1 eV, is highest (1.82) at the lower end of that range. Within 1.5 eV of the Fermi level it is lowest (0.39) at +0.25 eV."]}, "run_times": {"this_property": ["Our DFT code, r²SCAN single point with density of states (6 atoms, 9×9×9 k-mesh, 17×17×17 k-mesh for the density of states, spin-polarised): 58 s on 4 vCPUs (AMD EPYC)."]}}